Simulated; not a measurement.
{"title": "A matched pair for the selective deposition of Ru: RuO₄, with hexyne as the inhibitor, on TiN(100) and on Si₃N₄", "precursor": "RuO₄ [ruthenium tetroxide]", "inhibitor": "hexyne [3-hexyne]", "co-reactant": "H₂ [hydrogen]", "series": ["Selective deposition: each precursor, after hexyne [3-hexyne], on two surfaces. The first is bare TiN(100), and the second is amorphous Si₃N₄ with 4.3 NH₂ and 4.3 NH per nm²", "Selective deposition: RuO₄ [ruthenium tetroxide], after each inhibitor, on two surfaces. The first is bare TiN(100), and the second is amorphous Si₃N₄ with 4.3 NH₂ and 4.3 NH per nm²"], "method": "Plane-wave PAW DFT, on periodic slabs. Learned potentials quenched any glass and proposed the poses and paths, and r²SCAN+rVV10 refined the lowest, so it gives the structures, bond lengths and charges. The other functionals' energies are single points on those structures, with hybrids only where the slab has a gap. A lower pose or path may exist, and only a few sorts of first reaction were searched. On a layer those were up to three sorts at what is left of the surface, and one attack on the inhibitor.", "known_errors": "Such calculations failed our test of whether they predict a measured selectivity. A kinetic rule, which we fixed beforehand, turned their energies into a call of growth on one surface, on the other, or with no selectivity. It was right for 22 of 50 published cases (44%), where always saying “no selectivity” is right for 25. Of the 25 selective cases it got 6 and had 3 backwards, and it called 9 of the other 25 selective. Where all the functionals agreed it was right for 19 of 38. On 24 further cases it got 11, as does that same guess. This tests the slabs, the energies and that rule together, and says nothing of any one energy's accuracy. The simpler comparisons of rates that are given here weren't tested themselves, and neither they nor the methods' agreement should be read as a forecast of whether or where a film grows. Each surface is one small, ideal patch, which is taken to stay as it is. A rate is that of the most reactive site that was found, however scarce, so a face with few such sites can seem as reactive as one with many. Steps, grain boundaries, dirt, later reactions, the precursor's decomposition in the gas and the growth of nuclei are left out, so a ratio of first steps' rates isn't a film's selectivity. This method's transition states missed our check against measurements: r²SCAN+rVV10 put 18 of 19, mostly of small molecules on silicon and metals, lower against the gas than experiments do, and was off by 0.38 eV on average (76% of their mean size, or 3.7 decades in a rate at 250 °C), and rev-vdW-DF2 by 0.30 eV (59%). A second check judged r²SCAN+rVV10's mean errors by pass marks that we fixed beforehand. Its measurements are mostly of small molecules, and its desorptions mostly of weakly bound ones, near 200 K. The 55 free-energy barriers to desorption from metals were 22% off, mostly too high, which passes, but is no better than guessing one value for all (rev-vdW-DF2 was 30% off, mostly too low, and misses). Without Au and Ag r²SCAN+rVV10's error is 32%, which would miss. The 31 on bare oxides and graphite were 18% off, which passes (rev-vdW-DF2 was 29% off, and misses). The 20 prefactors of desorption were 1.5 decades off, mostly too high, which only just passes, but is no better than guessing one value for all. The 16 free-energy barriers to a first reaction on metals were 26% off, mostly too low, which misses (rev-vdW-DF2 was 26% off, mostly too low, and misses). The 14 free-energy barriers to a layer's decomposition on metals were 51% off, mostly too high, which misses, and is no better than guessing one value for all (rev-vdW-DF2 was 50% off, and misses). The worst was four times too high, in a perfect layer that left its fragments no free site, and 3 more layers gave no value. The 10 chances that a precursor reacts at a collision were 4.2 decades off, too high in 8, which misses, and is no better than guessing one value for all (rev-vdW-DF2 was 4.0 decades off, too high in 8, and misses). About half of those references are our estimates from the dose that saturates a face, whereas the calculation is for its best site. The 12 chances that H₂ or CH₄ reacts at a collision with a metal were 1.6 decades off, too high in 12, which passes (rev-vdW-DF2 was 1.0 decades off, too high in 10, and passes). The 43 full layers' densities were 27% off, which misses. On metals the outcome was right for 42 of 43 molecules that react on heating, and 18 of 27 that leave whole, which misses. Another 5 of its slowest cases hadn't ended. No rate was checked for a precursor of Mo, Ru or Hf, on a native oxide, or for any precursor on a layer. The Si₃N₄ slab isn't in its lowest form. The values here count from the slab as it was prepared, unless they say otherwise.", "definitions": "Energies are electronic ones, in eV, with no zero-point term. A binding energy, a top and a reaction energy count from the surface and the molecule apart, and are negative where they lie lower. A reaction's top is its highest saddle, or what stands in for one, and its products may lie higher still. Its barrier is that top above the whole molecule's bound state, as it's given. No barrier was searched between that state and the gas or a path's start, so the desorption barrier is taken as the binding's size. A reaction's values are those of the site where its path was followed, and its product may lie lower at another. A table of the fastest reaction's rates takes each method's own fastest at each temperature. But on a layer each reaction's way in from the gas was followed too, and gives the top where it's the harder step. A layer's loss counts from the intact layer, with any co-reactant apart. It's that of one of the better-held molecules, so a weaker one may go sooner, and the last ones later. A method that has no value for it is given r²SCAN+rVV10's in the fates. Those and the uptakes are a freshly dosed layer's, before any co-reactant. A star marks what is bound to the surface, and ·H a molecule or ligand that has taken up a hydrogen.", "rates": {"about": "Rates are by transition-state theory, from each named method's energies on r²SCAN+rVV10's structures, with a value for each temperature. The spread is the range of the methods' logarithms. rev-vdW-DF2 and optB88-vdW are close kin, so their agreement shows little. Gases are ideal, with their translation, rigid rotation, symmetry number and spin. Calculated vibrations are r²SCAN+rVV10's harmonic ones, of the whole molecule and of the surface's light atoms that it engages. A small imaginary one counts as real, and any under 50 cm⁻¹ is raised to that. Vibrations from the clean face are r²SCAN+rVV10's harmonic ones for the same sort of state without the inhibitor, so they leave out any entropy that crowding takes. Estimated vibrations come from a rule of ours, which turns a gas's rigid motions into soft vibrations and is fitted to calculated ones, so their prefactors are only typical ones. On 919 calculated states, most of them outside that fit, it misses the free energy's thermal part by 12% on average (about 13-fold in a rate at 280 °C), and by far more with bulky ligands, so it's shifted to match a like calculated state where there is one. Every site is taken to cover 0.2 nm², to match the calculated one, to ignore its neighbours and to trap each molecule that strikes it while it's empty. Desorption follows from that by detailed balance. “At once” marks a constant over kT/h, about 10¹³ s⁻¹, where this theory fails and no spread is given. A reaction's rate is how fast an unreacted site is converted for good, if that were its only reaction. A product can fall back until its by-product leaves, or until a further step uses it up, which is assumed to take a second. Only the time that a site spends unreacted is counted, so a rate can exceed that step's. A reaction with no barrier, whose product lies below the bound molecule, is taken straight from the gas, with no wait as that molecule, so its rate is an upper limit. A layer's group that leaves as a molecule counts as lost only once it's in the gas. An H atom that splits off an arriving molecule on a metal is assumed not to return. The rate includes the wait for a molecule, so it can't exceed the collisions, and methods that all reach that limit may still differ on the barrier. Tunnelling, other conformers and a weakly bound molecule's free gliding are left out, so the spread isn't the whole error. These are single steps on an ideal face, and not rates of growth.", "celsius": [150, 250, 350], "pressures_Pa": {"precursor": 10, "inhibitor": 100, "co-reactant": 100}}, "surfaces": {"TiN(100)": {"is": "bare TiN(100)", "work_function_eV": {"r²SCAN+rVV10": 2.79}}, "Si₃N₄": {"is": "amorphous Si₃N₄ with 4.3 NH₂ and 4.3 NH per nm²", "note": "This is one patch of 1.2 nm² of one glass, whose sites differ from each other and from other patches'. Its top has tetrahedra that share an edge, which may be unusually reactive.", "slab's_band_edges_from_the_vacuum_eV": {"r²SCAN+rVV10": {"highest_filled": -4.53, "lowest_empty": -0.76}, "HSE06-D3(BJ)": {"highest_filled": -5.15, "lowest_empty": -0.75}}}}, "precursor_on_the_clean_surfaces": {"TiN(100)": {"cell": "1.16 nm², 104 atoms before the gas, 3×3 k-points and 540 eV", "doubts": ["Some of these results are doubtful; see the notes after them."], "whole_molecule": {"held_by": "4 bonds between its O and the face's Ti and 1 bond between its Ru and the face's N", "shortest_distances_Å": {"its O to the face's Ti": 1.73, "its Ru to the face's N": 1.98}, "its_most_stretched_bond": "Ru–O, by 22%", "bader_charge_of_the_bound_molecule_e": -2.63, "binding_energy_eV": {"r²SCAN+rVV10": -8.75, "rev-vdW-DF2": -7.29, "optB88-vdW": -7.72, "spread": "1.46 eV (17%)"}, "vibrations": "calculated", "desorption": {"log10_rate_constant_per_second": {"r²SCAN+rVV10": [-85.8, -66.1, -52.7], "rev-vdW-DF2": [-68.4, -51.9, -40.8], "optB88-vdW": [-73.5, -56.1, -44.3], "spread": [17.4, 14.2, 11.9]}}}, "fastest_reaction_by_r²SCAN+rVV10_at_250_C": {"equation": "RuO₄ → RuO₂* + O* + O*, in which further bonds part too", "doubts": ["Some of these results are doubtful; see the notes after them."], "sort": "scission of its Ru–O bond", "lengths_at_its_top_Å": {"Ru–O, parting": 2.93}, "bader_charge_of_the_gas's_atoms_at_its_end_e": -3.13, "barrier_eV": {"r²SCAN+rVV10": 1.77, "rev-vdW-DF2": 1.67, "optB88-vdW": 1.65, "spread": "0.12 eV (7%)"}, "top_eV": {"r²SCAN+rVV10": -6.99, "rev-vdW-DF2": -5.62, "optB88-vdW": -6.07, "spread": "1.37 eV (20%)"}, "reaction_energy_eV": {"r²SCAN+rVV10": -7.85, "rev-vdW-DF2": -6.43, "optB88-vdW": -6.95, "spread": "1.42 eV (18%)"}, "vibrations": "calculated", "notes_on_the_results": {"doubts": ["By r²SCAN+rVV10 at 250 °C its product mostly falls back, so its rate rests on the assumed further step, and would be higher if that is quicker.", "One of its bonds parts where no saddle was located, so its saddle is that of another stage.", "Bonds other than its own changed too, and the energies include that."]}}, "notes_on_the_results": {"doubts": ["The bound molecule has a bond far longer than in the gas (Ru–O, by 22%), so it's only loosely called whole."]}}, "Si₃N₄": {"cell": "1.16 nm², 105 atoms before the gas, 1×1 k-points and 540 eV", "doubts": ["Some of these results are doubtful; see the notes after them."], "whole_molecule": {"held_by": "2 bonds between its O and the face's Si and 2 bonds between its Ru and the face's N", "shortest_distances_Å": {"its O to the face's Si": 1.71, "its Ru to the face's N": 2.25}, "its_most_stretched_bond": "Ru–O, by 12%", "bader_charge_of_the_bound_molecule_e": -1.37, "binding_energy_eV": {"r²SCAN+rVV10": -1.02, "rev-vdW-DF2": -0.7, "optB88-vdW": -0.89, "HSE06-D3(BJ)": -0.78, "spread": "0.32 eV (31%)"}, "vibrations": "calculated", "desorption": {"log10_rate_constant_per_second": {"r²SCAN+rVV10": [6.9, 9.0, 10.4], "rev-vdW-DF2": [10.8, 12.2, 13.1], "optB88-vdW": [8.5, 10.3, 11.5], "HSE06-D3(BJ)": [9.8, 11.4, 12.4], "spread": [3.9, 3.2, 2.7]}}}, "fastest_reaction_by_r²SCAN+rVV10_at_250_C": {"equation": "RuO₄ → RuO₄*, with new covalent bonds", "doubts": ["Some of these results are doubtful; see the notes after them."], "sort": "a reaction in which the face's Si–N bond parts", "lengths_at_its_top_Å": {"Si–N, parting": 2.58, "O–N, forming": 2.94, "O–Si, forming": 3.66}, "bader_charge_of_the_gas's_atoms_at_its_end_e": -1.26, "barrier_eV": {"r²SCAN+rVV10": 1.43, "rev-vdW-DF2": 1.03, "optB88-vdW": 1.08, "HSE06-D3(BJ)": 1.33, "spread": "0.40 eV (28%)"}, "top_eV": {"r²SCAN+rVV10": 0.4, "rev-vdW-DF2": 0.33, "optB88-vdW": 0.19, "HSE06-D3(BJ)": 0.55, "spread": "0.36 eV (90%)"}, "reaction_energy_eV": {"r²SCAN+rVV10": -1.44, "rev-vdW-DF2": -0.91, "optB88-vdW": -1.12, "HSE06-D3(BJ)": -1.99, "spread": "1.08 eV (75%)"}, "vibrations": "calculated and estimated", "notes_on_the_results": {"doubts": ["Its top has no imaginary vibration among the atoms that were moved, so it's very flat, or needs more of the face to move.", "Its reaction energy is that of a lower form of the product, to which no way was calculated."]}}, "other_reactions": [{"equation": "N–H* + RuO₄ → N–RuO₃(OH)*", "doubts": ["Some of these results are doubtful; see the notes after them."], "r²SCAN+rVV10": {"top_eV": 0.21, "reaction_energy_eV": -0.33}, "notes_on_the_results": {"doubts": ["At 250 °C its product mostly falls back.", "The total spin changes on its way, and that crossing wasn't calculated.", "A path with a saddle 0.94 eV lower was passed over, for its poorer product or its other stages."]}}], "notes_on_the_results": {"doubts": ["In r²SCAN+rVV10 both the bound molecule and the face have gained spin, so an electron has probably moved between them, and the binding includes that.", "D3's coefficients for Ru switch near these structures, by a step of about 0.11 eV for each such atom, so HSE06-D3(BJ)'s values are less sure.", "The program warned of the electronic state or energy of the bound molecule (changed order)."]}}}, "inhibitor_on_the_clean_surfaces": {"TiN(100)": {"cell": "1.16 nm², 104 atoms before the gas, 3×3 k-points and 510 eV", "whole_molecule": {"held_by": "2 bonds between its C and the face's Ti", "shortest_distances_Å": {"its C to the face's Ti": 2.04}, "its_most_stretched_bond": "C–C, by 9%", "bader_charge_of_the_bound_molecule_e": -0.81, "binding_energy_eV": {"r²SCAN+rVV10": -1.14, "rev-vdW-DF2": -0.75, "optB88-vdW": -0.95, "spread": "0.39 eV (34%)"}, "vibrations": "calculated", "desorption": {"log10_prefactor_per_second_at_250_C": 17.9, "log10_rate_constant_per_second": {"r²SCAN+rVV10": [4.8, 7.4, 9.0], "rev-vdW-DF2": [9.4, 11.1, 12.2], "optB88-vdW": [7.0, 9.1, 10.5], "spread": [4.6, 3.7, 3.2]}}}, "fastest_reaction_by_r²SCAN+rVV10_at_250_C": {"equation": "hexyne → C₆H₉* + H*, by C–H scission, on the face's metal atoms", "doubts": ["Some of these results are doubtful; see the notes after them."], "sort": "scission of one of its C–H bonds on the face's metal atoms", "lengths_at_its_top_Å": {"C–H, parting": 1.64}, "bader_charge_of_the_gas's_atoms_at_its_end_e": -1.1, "barrier_eV": {"r²SCAN+rVV10": 1.34, "rev-vdW-DF2": 1.21, "optB88-vdW": 1.23, "spread": "0.13 eV (10%)"}, "top_eV": {"r²SCAN+rVV10": 0.21, "rev-vdW-DF2": 0.46, "optB88-vdW": 0.28, "spread": "0.25 eV (119%)"}, "reaction_energy_eV": {"r²SCAN+rVV10": -0.83, "rev-vdW-DF2": -0.46, "optB88-vdW": -0.69, "spread": "0.37 eV (45%)"}, "vibrations": "calculated", "log10_prefactor_per_second_at_250_C": 13.6, "notes_on_the_results": {"doubts": ["By r²SCAN+rVV10 at 250 °C its H could return within a second, so its rate holds only if that H is carried off.", "Its reaction energy is that of a lower form of the product, to which no way was calculated."]}}, "log10_rate_of_the_fastest_reaction_per_site_per_second": {"r²SCAN+rVV10": [-0.8, 0.0, 0.2], "rev-vdW-DF2": [-3.1, -2.4, -1.8], "optB88-vdW": [-1.0, -0.6, -0.4], "spread": [2.3, 2.4, 2.0]}, "other_reactions": [{"equation": "hexyne → C₆H₁₀*, with new covalent bonds", "r²SCAN+rVV10": {"top_eV": -0.08, "reaction_energy_eV": -0.85}, "notes_on_the_results": {"doubts": ["At 250 °C its product mostly falls back."]}}, {"equation": "hexyne → C₆H₉* + H*, by C–H scission, with the H going to the face's N", "r²SCAN+rVV10": {"top_eV": 0.12, "reaction_energy_eV": -0.33}, "notes_on_the_results": {"doubts": ["At 250 °C its product mostly falls back."]}}]}, "Si₃N₄": {"cell": "1.16 nm², 105 atoms before the gas, 1×1 k-points and 510 eV", "whole_molecule": {"held_by": "no bond or hydrogen bond, going by distances", "shortest_distances_Å": {"its C to the face's H": 2.4}, "bader_charge_of_the_bound_molecule_e": 0.0, "binding_energy_eV": {"r²SCAN+rVV10": -0.74, "rev-vdW-DF2": -0.69, "optB88-vdW": -0.89, "HSE06-D3(BJ)": -0.83, "ωB97M-V": -0.82, "spread": "0.20 eV (27%)"}, "vibrations": "calculated", "desorption": {"log10_prefactor_per_second_at_250_C": 16.9, "log10_rate_constant_per_second": {"r²SCAN+rVV10": [9.3, 10.7, 11.7], "rev-vdW-DF2": [9.9, 11.2, 12.1], "optB88-vdW": [7.5, 9.3, 10.5], "HSE06-D3(BJ)": [8.3, 9.9, 11.0], "ωB97M-V": [8.4, 10.0, 11.1], "spread": [2.4, 1.9, 1.6]}}}, "fastest_reaction_by_r²SCAN+rVV10_at_250_C": {"equation": "N–H* + hexyne → N–(hexyne·H)*", "doubts": ["Some of these results are doubtful; see the notes after them."], "sort": "addition of the face's N–H across its C≡C bond", "lengths_at_its_top_Å": {"N–H, parting": 1.05, "H–C, forming": 1.93, "C–N, forming": 1.87}, "bader_charge_of_the_gas's_atoms_at_its_end_e": 0.39, "barrier_eV": {"r²SCAN+rVV10": 1.89, "rev-vdW-DF2": 1.79, "optB88-vdW": 1.88, "HSE06-D3(BJ)": 1.98, "ωB97M-V": 2.16, "spread": "0.37 eV (20%)"}, "top_eV": {"r²SCAN+rVV10": 1.15, "rev-vdW-DF2": 1.1, "optB88-vdW": 0.99, "HSE06-D3(BJ)": 1.15, "ωB97M-V": 1.34, "spread": "0.35 eV (30%)"}, "reaction_energy_eV": {"r²SCAN+rVV10": -1.73, "rev-vdW-DF2": -1.67, "optB88-vdW": -1.76, "HSE06-D3(BJ)": -1.84, "ωB97M-V": -1.67, "spread": "0.17 eV (10%)"}, "vibrations": "calculated", "log10_prefactor_per_second_at_250_C": 11.1, "notes_on_the_results": {"doubts": ["Its reaction energy is that of a lower form of the product, to which no way was calculated."]}}, "log10_rate_of_the_fastest_reaction_per_site_per_second": {"r²SCAN+rVV10": [-15.0, -12.3, -10.4], "rev-vdW-DF2": [-14.4, -11.8, -10.0], "optB88-vdW": [-13.1, -10.7, -9.0], "HSE06-D3(BJ)": [-15.0, -12.3, -10.4], "ωB97M-V": [-17.3, -14.0, -11.8], "spread": [4.2, 3.3, 2.8]}, "other_reactions": [{"equation": "hexyne → C₆H₁₀*, with new covalent bonds", "doubts": ["Some of these results are doubtful; see the notes after them."], "r²SCAN+rVV10": {"top_eV": 1.26, "reaction_energy_eV": -1.77}, "notes_on_the_results": {"doubts": ["Bonds changed as its surface was relaxed, so that may differ from its description.", "Its reaction energy is that of a lower form of the product, to which no way was calculated."]}}]}}, "inhibitor_layers": {"TiN(100)": {"form": "a layer of C₆H₉ from hexyne, held by C–Ti bonds (hexyne → C₆H₉* + ½ H₂)", "doubts": ["Some of these results are doubtful; see the notes after them."], "molecules_in_the_cell": 5, "molecules_per_nm2": 2.8, "height_Å": 5.1, "bonds_to_the_face": {"C–Ti": {"for_each_molecule": 2.0, "mean_Å": 2.38}}, "share_of_the_face_hidden_from_above": 0.89, "widest_opening_from_above_Å": 1.5, "widest_opening_with_one_missing_Å": 4.6, "energy_of_adding_the_first_eV": {"r²SCAN+rVV10": -0.92, "rev-vdW-DF2": -0.7, "optB88-vdW": -0.86, "spread": "0.22 eV (24%)"}, "notes_on_the_results": {"doubts": ["The program warned of the cell with 1 molecule (density in vacuum).", "The program warned of the cell with 2 molecules (density in vacuum).", "The program warned of the cell with 3 molecules (density in vacuum).", "The program warned of the cell with 4 molecules (density in vacuum).", "The program warned of the cell with 5 molecules (density in vacuum).", "The program warned of the cell with 6 molecules (density in vacuum).", "The program warned of the layer with a hole (density in vacuum)."]}}, "Si₃N₄": {"no_layer": "No layer was built, since by r²SCAN+rVV10 the whole molecule leaves within a second even at 100 °C, and no reaction that was found would leave a lasting product within an hour at 1 kPa and up to 400 °C."}}, "precursor_on_a_full_layer": {"TiN(100)": {"cell": "1.78 nm², with 235 atoms in the slab and its layer, 2×2 k-points and a cutoff of 540 eV", "not_searched": ["No further reaction was searched, since in the learned potential the precursor reacts freely with the face itself.", "The products of scission of its Ru–O bond didn't keep their bonds as DFT relaxed them."], "whole_molecule": {"held_by": "bonding of its O to the face's Ti", "shortest_distances_Å": {"its O to the face's Ti": 1.76}, "height_of_its_Ru_above_the_undisturbed_layer's_highest_heavy_atom_Å": -1.5, "bader_charge_of_the_bound_molecule_e": -1.67, "binding_energy_eV": {"r²SCAN+rVV10": -4.76, "rev-vdW-DF2": -3.7, "optB88-vdW": -4.1, "spread": "1.06 eV (22%)"}, "vibrations": "estimated", "desorption": {"log10_prefactor_per_second_at_250_C": 17.8, "log10_rate_constant_per_second": {"r²SCAN+rVV10": [-38.6, -27.8, -20.5], "rev-vdW-DF2": [-26.0, -17.6, -12.0], "optB88-vdW": [-30.8, -21.5, -15.2], "spread": [12.6, 10.2, 8.5]}}}, "fastest_reaction_by_r²SCAN+rVV10_at_250_C": {"equation": "RuO₄ → its products* (Ru–O parted)", "doubts": ["Some of these results are doubtful; see the notes after them."], "sort": "the reaction of a pose as DFT relaxed it", "reaction_energy_eV": {"r²SCAN+rVV10": -7.01, "rev-vdW-DF2": -5.78, "optB88-vdW": -6.16, "spread": "1.23 eV (18%)"}, "vibrations": "estimated", "notes_on_the_results": {"doubts": ["No barrier was found on the path to its product, so its rate is an upper limit.", "That nothing hinders its way from the gas is the learned potential's finding alone.", "Other bonds changed too, or an inhibitor was pushed up, and the energies include that."]}}, "log10_rate_of_the_fastest_reaction_per_site_per_second": {"r²SCAN+rVV10": [4.3, 4.3, 4.2], "rev-vdW-DF2": [4.3, 4.3, 4.2], "optB88-vdW": [4.3, 4.3, 4.2], "spread": [0.0, 0.0, 0.0]}}}, "precursor_on_a_layer_with_one_molecule_missing": {"TiN(100)": {"cell": "1.78 nm², with 220 atoms in the slab and its layer, 2×2 k-points and a cutoff of 540 eV", "not_searched": ["No further reaction was searched, since in the learned potential the precursor reacts freely with the face itself."], "whole_molecule": "No adsorbed state in which it stays whole is given.", "fastest_reaction_by_r²SCAN+rVV10_at_250_C": {"equation": "RuO₄ → RuO₃* + O*", "doubts": ["Some of these results are doubtful; see the notes after them."], "sort": "scission of its Ru–O bond", "reaction_energy_eV": {"r²SCAN+rVV10": -8.52, "rev-vdW-DF2": -7.04, "optB88-vdW": -7.49, "spread": "1.48 eV (17%)"}, "vibrations": "from the clean face", "notes_on_the_results": {"doubts": ["A constrained structure stands in for its transition state, so its rate is rough.", "No top was located before its product, and none is given. A constrained structure beyond that product stands in for one in its rates, which would be about the same without it.", "Other bonds changed too, or an inhibitor was pushed up, and the energies include that."]}}, "log10_rate_of_the_fastest_reaction_per_site_per_second": {"r²SCAN+rVV10": [4.3, 4.3, 4.2], "rev-vdW-DF2": [4.3, 4.3, 4.2], "optB88-vdW": [4.3, 4.3, 4.2], "spread": [0.0, 0.0, 0.0]}, "other_reactions": [{"equation": "RuO₄ → its products* (Ru–O parted)", "doubts": ["Some of these results are doubtful; see the notes after them."], "r²SCAN+rVV10": {"reaction_energy_eV": -8.6}, "notes_on_the_results": {"doubts": ["No barrier was found.", "That nothing hinders its way from the gas is the learned potential's finding alone."]}}], "notes_on_the_results": {"doubts": ["No sound bound state of the whole precursor was found, but a pose reacted as DFT relaxed it."]}}}, "comparison": {"about": "These are calculated steps on ideal slabs, and no forecast of whether or where a film grows, even where the methods agree. A rule that we built on such steps called 22 of 50 published cases of selective deposition rightly (44%), where always saying “no selectivity” gets 25. What follows comes from the same states as the rates above. The precursor's uptake is how often an empty site gains it for at least a second. Where the bound molecule stays that long, every collision is assumed to count, less any that a calculated saddle before that state turns back. Otherwise it's the collisions times the chance of its likeliest reaction that leaves its central atom there. It has a range where a product can fall back or carry that atom off, or where the whole molecule, if it ignored its neighbours, would fill most sites but leaves within a second, as the further step that uses that state up takes a second or no time. Where r²SCAN+rVV10 has a by-product leave within that second, its calculated exit is the further step, and gives no range. By our own criterion the inhibitor stays where a lone molecule takes the layer's form within 100 s at 100 Pa, and then can't return to the gas within a second. A form that loses an H to a metal, or an acidic one to a bare metallic nitride's N or a metal's adsorbed O (whose hop to the metal is assumed), stays instead unless it's over 0.2 eV uphill in free energy, with that H adsorbed or gone as H₂ at 0.1 Pa, and always where we lack the H's energy. The layer is then taken to be complete, unless heat removes one of its molecules, or takes one over the top of a scission on a metal (other than a β hydrogen's), within a second, which may only thin it, and the precursor then has no rate. Nor has it where a form that wouldn't last crosses such a top, or loses one of two fragments other than H, sooner than it returns to the gas. Otherwise, where no form stays the surface is taken to be clean, though a few molecules may still break there, and where only another form does, whose layer wasn't calculated, the precursor has no rate. A layer is full by our own cut-off on what a further molecule gains, and a missing molecule's site is as it was before the inhibitor came. Further bonds, cross-links and reactions of a molecule's leftover ligands are left out, and only a few sorts of loss were searched. A form that has given off a by-product is assumed not to return, though on a hydroxylated oxide it might, by taking a neighbouring OH's proton.", "the_inhibitor's_fate": {"TiN(100)": {"note": "These leave out its decomposition, which has no calculated rate.", "r²SCAN+rVV10": ["stays unless it decomposes", "stays unless it decomposes", "stays unless it decomposes"], "rev-vdW-DF2": ["reacts too slowly to stay", "reacts too slowly to stay", "stays but may not fill its layer"], "optB88-vdW": ["stays unless it decomposes", "stays unless it decomposes", "stays unless it decomposes"]}, "Si₃N₄": {"r²SCAN+rVV10": ["reacts too slowly to stay", "reacts too slowly to stay", "reacts too slowly to stay"], "rev-vdW-DF2": ["reacts too slowly to stay", "reacts too slowly to stay", "reacts too slowly to stay"], "optB88-vdW": ["reacts too slowly to stay", "reacts too slowly to stay", "reacts too slowly to stay"], "HSE06-D3(BJ)": ["reacts too slowly to stay", "reacts too slowly to stay", "reacts too slowly to stay"], "ωB97M-V": ["reacts too slowly to stay", "reacts too slowly to stay", "reacts too slowly to stay"]}}, "log10_of_the_precursor's_uptake_on_TiN(100)_over_that_on_Si₃N₄": {"without the inhibitor": {"r²SCAN+rVV10": ["7.5 to 10.4", "6.9 to 9.2", "6.4 to 8.4"], "rev-vdW-DF2": [9.5, 9.0, "7.8 to 10.1"], "optB88-vdW": [7.9, 7.3, "6.7 to 8.4"], "spread": [2.5, 2.1, 1.7]}}, "at_250_C": {"the inhibitor": "By r²SCAN+rVV10, on TiN(100) the inhibitor stays unless it decomposes, and on Si₃N₄ it reacts too slowly to stay. On TiN(100) the layer's form lasts only if the H that it loses is carried off. On TiN(100) no rate is given for the layer's loss by heat or H₂. By rev-vdW-DF2, on TiN(100) it reacts too slowly to stay.", "without the inhibitor": "By r²SCAN+rVV10, on TiN(100) the precursor binds by 8.8 eV and stays, and is assumed to be taken up at every collision, which is an upper limit, as any barrier on its way in is left out. On TiN(100) its bound state already has a bond far longer than in the gas, and so is partly reacted. On Si₃N₄ the precursor is taken up by reacting (RuO₄ → RuO₄*, with new covalent bonds), at about 10^-5 s⁻¹, or at about 10^-3 s⁻¹ if the product of another path (N–H* + RuO₄ → N–RuO₃(OH)*), which can fall back, is used up at once. Its calculated uptake is at least tenfold faster on TiN(100) by all 3 methods."}}, "run_times": {"about": "Measured hours of all the calculations that this pair draws on, most of which other records share. A card is a GPU.", "programs": ["dft", "dft", "PET-MAD-S 1.6.0", "dft-python", "simple-dftd3 1.7"], "r²SCAN+rVV10": {"core_hours": 1352.75}, "rev-vdW-DF2": {"core_hours": 138.32}, "optB88-vdW": {"core_hours": 124.1}, "HSE06-D3(BJ)": {"core_hours": 1.06, "card_hours": 0.12}, "ωB97M-V": {"core_hours": 1.68, "card_hours": 0.09}, "searches, and other runs": {"core_hours": 374.19, "card_hours": 0.14}}}